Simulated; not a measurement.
{"formula": "YAgO2", "space_group": "P6_3/mmc", "property": "band gap", "method": {"name": "HSE06, without phonons or spin–orbit coupling, but for the values that name the coupling", "program": "dft", "known_error": "In our tests on 80 compounds of Cu or Ag, HSE06 missed the measured gap by 0.35 eV on average, and was usually too narrow."}, "values": {"band_gap_eV": 3.85, "gap_type": "indirect", "valence_top_at": "H", "conduction_bottom_at": "Γ", "least_direct_gap_eV": 4.35, "least_direct_gap_at": "Γ", "band_gap_with_spin_orbit_eV": 3.82}, "structure": {"cell": {"a": 3.504, "c": 12.408}, "sites": [["Ag", "2c", "1/3", "2/3", 0.25], ["Y", "2a", 0, 0, 0], ["O", "4f", "1/3", "2/3", 0.0841]], "relaxed_in": "r²SCAN", "starting_structure": "a calculated one from the Materials Project"}, "ground_state": {"method": "r²SCAN", "program": "dft", "energy_above_hull_meV_per_atom": 0, "band_gap_eV": 2.89, "magnetic_order": "none"}, "notes_on_the_results": {"notes": ["The gap with spin–orbit coupling is HSE06's, less the 0.03 eV that the coupling takes from the gap in r²SCAN on this structure."]}, "run_times": {"this_property": ["HSE06 single point with band energies (8 atoms, 98 k-points, bands at 5 k-points): 11 s on 16 vCPUs (AMD EPYC).", "r²SCAN+SOC single point with band energies (8 atoms, 98 k-points, with a search for the band edges over many further k-points): 7 s on 16 vCPUs (AMD EPYC).", "Together these used 4.8 vCPU-minutes.", "Of these, the runs added for a study of the band edges with spin–orbit coupling (methods run: r²SCAN+SOC) used 1.9 vCPU-minutes.", "A calculation may also rest on runs that weren't added for it."]}}